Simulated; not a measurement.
{"formula": "MnRh3Zn3", "space_group": "R-3m", "property": "relaxed structure and formation energy", "method": {"name": "r²SCAN", "program": "dft", "known_error": "On magnetic metals in our tests, it missed measured formation enthalpies by 0.08 eV per atom and volumes by 2% on average. Its competing phases and elements may have used any of our builds. Put on one zero, their energies agreed within 0.13 meV per atom in nine of ten, but about one magnetic run in fifty ended in another state."}, "notes": ["A learned potential took the relaxation's first steps, and DFT finished it. No distortion of lower symmetry was looked for, except any that an order of spins or orbitals brings, so the crystal may be unstable against one.", "The hull is built from a list of measured and predicted phases of these elements, in the same method. Most of those were relaxed by a learned potential and then loosely by DFT, which in a few left the potential's cell as it was.", "In our tests the cohesive energies of 22 transition metals missed by 0.4 eV per atom on average, and a compound carries its elements' errors in proportion.", "The states at the Fermi level are averaged over about 0.1 eV.", "The formation energy is relative to antiferromagnetic δ-Mn (lower in r²SCAN than its usual form), fcc Rh and hcp Zn.", "Our list of phases has no other structure of this formula, so none was compared.", "r²SCAN can give a metal moments that are too large, or that the real one lacks, and can choose the wrong order."], "values": {"formation_energy_eV_per_atom": -0.386, "energy_above_hull_meV_per_atom": 66, "cohesive_energy_eV_per_atom": 3.81, "band_gap_eV": 0.0, "states_at_fermi_level_per_eV_per_atom": 0.35, "unenhanced_sommerfeld_coefficient_mJ_per_K2_per_mol_of_atoms": 0.83, "density_g_per_cm3": 8.92, "volume_Å3_per_atom": 14.9, "magnetic_order": "ferromagnetic", "kind_of_order_is_decided_in_this_method": true, "net_moment_μB_per_formula_unit": 4.26, "dimensions_of_bonding": 3, "is_polar": false, "nearest_neighbours_Å": {"Rh–Zn": 2.55, "Mn–Rh": 2.57}, "neighbours": {"Mn": "6 Rh at 2.57 Å and 6 Zn at 2.97 Å", "Rh": "6 Zn (2 at 2.55 and 4 at 2.57 Å), 2 Mn at 2.57 Å and 4 Rh at 2.97 Å [distorted cuboctahedron]", "Zn": "6 Rh (2 at 2.55 and 4 at 2.57 Å), 4 Zn at 2.97 Å and 2 Mn at 2.97 Å"}, "lowest_mixture_of_other_formulas": [{"formula": "MnRh5Zn6", "space_group": "Immm", "share_of_atoms": 0.762, "formation_energy_eV_per_atom": -0.454, "structure_is_from": "Alexandria"}, {"formula": "MnRh2Zn", "space_group": "Fm-3m", "share_of_atoms": 0.191, "formation_energy_eV_per_atom": -0.461, "structure_is_from": "the Materials Project"}, {"formula": "Mn2Rh", "space_group": "Cmcm", "share_of_atoms": 0.048, "formation_energy_eV_per_atom": -0.39, "structure_is_from": "Alexandria"}], "energy_above_that_mixture_meV_per_atom": 66}, "structure": {"cell": {"a": 8.414, "c": 5.102}, "sites": [["Mn", "3a", 0, 0, 0], ["Rh", "9d", 0.5, 0, 0.5], ["Zn", "9e", 0.5, 0, 0]], "relaxed_in": "r²SCAN", "before_relaxation": {"source": "a calculated one from the Alexandria database", "space_group": "R-3m", "cell": {"a": 8.476, "c": 5.177}, "sites": [["Mn", "3a", 0, 0, 0], ["Rh", "9d", 0.5, 0, 0.5], ["Zn", "9e", 0.5, 0, 0]]}}, "run_times": {"relaxation_and_ground_state": ["The learned potential PET-OMat, first guess at the structure, which DFT may not use (7 atoms): 9 s on 4 vCPUs (AMD EPYC).", "r²SCAN single point, 4 runs (7 atoms, spin-polarised): from 7 s (5×5×5 k-mesh) to 43 s (864 k-points) on 4 vCPUs, summing to 91 s.", "r²SCAN single point, 6 runs (spin-polarised): from 5 s (14 atoms, 256 k-points, light settings) to 33 s (28 atoms, 6×6×6 k-mesh) on 16 vCPUs (AMD EPYC), summing to 96 s.", "r²SCAN relaxation, 5 runs (spin-polarised): from 7 s (7 atoms, 7×7×7 k-mesh, 5 steps) to 49 s (28 atoms, 6×6×6 k-mesh, 5 steps) on 16 vCPUs (AMD EPYC), summing to 1.8 min.", "r²SCAN single point with band energies (7 atoms, 864 k-points, bands at 249 k-points, spin-polarised): 19 s on 16 vCPUs (AMD EPYC).", "Together these used 65 vCPU-minutes."]}}